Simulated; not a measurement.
{"formula": "Rh2Bi3", "space_group": "R-3c", "property": "plasma frequency and Fermi velocity", "method": {"name": "r²SCAN", "program": "The DFT code and BoltzTraP2 26.3.1", "known_error": "In our tests on 28 metals, its plasma frequencies missed the measured ones by 13% in the median and were mostly too high, most of all in the magnets Fe and FeSn, at 1.7 and 2.6 times the measured."}, "notes": ["BoltzTraP2 interpolated the bands from 5110 irreducible k-points. The sums over the Fermi surface are at 300 K, without spin–orbit coupling. The plasma frequency is Drude's, unscreened. All electrons are taken to have one mean free path λ, which isn't calculated. Correlations that make electrons heavier are left out."], "values": {"plasma_frequency_eV": 2.55, "rms_fermi_velocity_1e5_m_per_s": 3.07, "resistivity_times_mean_free_path_1e-16_ohm_m2": 26.6, "lowest_plasma_frequency_eV": 2.17, "highest_plasma_frequency_eV": 2.73, "resistivity_times_mean_free_path_along_best_axis_1e-16_ohm_m2": 23.9, "resistivity_times_mean_free_path_along_worst_axis_1e-16_ohm_m2": 34.3}, "structure": {"cell": {"a": 6.969, "c": 17.209}, "sites": [["Rh", "12c", 0, 0, 0.1652], ["Bi", "18e", 0.3377, 0, 0.25]], "relaxed_in": "r²SCAN", "starting_structure": "a calculated one from the Alexandria database"}, "ground_state": {"method": "r²SCAN", "program": "dft", "energy_above_hull_meV_per_atom": 66, "magnetic_order": "none"}, "notes_on_the_results": {"notes": ["The plasma frequency is 2.73 eV in the ab plane and 2.17 along c, with a root mean square of 2.55. On their own k-mesh, these sums have 0.64 states per eV and atom at the Fermi level.", "The resistivity times λ is 23.9 × 10⁻¹⁶ Ω m² in the ab plane and 34.3 along c, with a harmonic mean of 26.6.", "The remaining notes are on the crystal's structure and ground state.", "The crystal's relaxation began in space group C2/c with 10 atoms in the primitive cell, and ended within 0.03 Å of the higher symmetry of space group R-3c."]}, "run_times": {"this_property": ["r²SCAN single point with band energies, 13 runs (10 atoms, 192 k-points): from 16 s (bands at 88 k-points) to 96 s (bands at 1,277 k-points) on 16 vCPUs (Intel Xeon), summing to 11 min.", "BoltzTraP2, band interpolation and Boltzmann transport, 4 runs (10 atoms, 6 bands): from 3 s (88 irreducible k-points) to 17 s (1,810 irreducible k-points) on 4 vCPUs (Intel Xeon), summing to 30 s.", "BoltzTraP2, band interpolation and Boltzmann transport (10 atoms, 6 bands, 5,110 irreducible k-points): 65 s on 32 vCPUs (AMD EPYC).", "Together these used 3.4 vCPU-hours."]}}